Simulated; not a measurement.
{"formula": "TlFeTiS3", "space_group": "P-1", "property": "refractive index and optical absorption", "method": {"name": "r²SCAN by independent particles, moved to HSE06's gap, without excitons, local fields, phonons or spin–orbit coupling", "program": "dft", "known_error": "We have no test on magnets, and in our tests on 54 other crystals with direct gaps over 1.2 eV, it missed the refractive index measured below the gap by 3% on average."}, "notes": ["HSE06 can open a false gap in a magnetic chalcogenide, pnictide or intermetallic compound of V, Cr, Fe, Co or Ni that is really a metal, or make a real gap far too wide: in one of our tests three times the measured one.", "The onsets share the error of HSE06's gap. In our tests on 44 magnetic insulators of 3d metals, HSE06 missed the measured gap, mostly an edge of absorption, by 0.7 eV on average, and was usually too wide.", "The remaining notes are on the crystal's structure and ground state.", "r²SCAN's large moments can open a gap in a chalcogenide or pnictide of Fe, Co or Ni that is really a metal, as FeSe is, though a real gap may also be over twice as wide.", "r²SCAN can choose the wrong magnetic order, or give one to a crystal that really has none."], "caution": "Some of these results are doubtful; see the notes after them.", "structure": {"cell": {"a": 7.167, "b": 8.33, "c": 9.956, "alpha": 67.71, "beta": 69.29, "gamma": 89.83}, "sites": [["Tl", "2i", 0.0011, 0.2463, 0.2456], ["Tl", "2i", 0.4953, 0.2348, 0.2584], ["Fe", "2i", 0.1623, 0.0749, 0.8963], ["Fe", "2i", 0.3065, 0.9122, 0.1142], ["Ti", "2i", 0.043, 0.3058, 0.6634], ["Ti", "2i", 0.4345, 0.6763, 0.352], ["S", "2i", 0.0985, 0.7657, 0.0518], ["S", "2i", 0.1895, 0.8812, 0.3665], ["S", "2i", 0.1906, 0.4679, 0.3664], ["S", "2i", 0.3065, 0.5288, 0.6391], ["S", "2i", 0.3087, 0.1195, 0.6389], ["S", "2i", 0.4046, 0.2096, 0.9431]], "relaxed_in": "r²SCAN", "starting_structure": "a calculated one from the Open Quantum Materials Database"}, "values": {"refractive_index_at_long_wavelengths": 3.32, "electronic_permittivity": 11.0, "refractive_index_at_589_nm": 3.26, "refractive_index_at_589_nm_by_polarisation": {"at 24° from c": 3.08, "at 13° from b": 3.25, "at 17° from a": 3.46}, "birefringence_at_long_wavelengths": 0.856, "birefringence_at_589_nm": 0.386, "abbe_number": null, "onset_of_direct_absorption_at_1_per_μm_eV": 1.13, "onset_above_band_gap_eV": 0.01, "onset_of_direct_absorption_at_10_per_μm_eV": 1.2, "direct_absorption_at_589_nm_per_μm": 15, "efficiency_of_an_ideal_solar_cell_0.5_μm_thick_by_direct_absorption_percent": 33.1}, "ground_state": {"method": "r²SCAN", "program": "dft", "energy_above_hull_meV_per_atom": 0, "magnetic_order": "antiferromagnetic"}, "notes_on_the_results": {"notes": ["Every transition is moved up by 0.80 eV, which makes the least direct gap 1.13 eV, as in HSE06. That is also its band gap, to within 0.02 eV.", "The transition across r²SCAN's least direct gap is weak: its Kane energy 2|p|²/m is 0.12 eV, as a mean over polarisations. The first transition at that point whose mean Kane energy is 1 eV or more lies 1.80 eV higher. But absorption is strong just above that gap, so the transition across the least direct gap doesn't describe the edge.", "Some polarisation reaches 1 per μm at 1.13 eV, and at 1.40 eV all of them do, a spread of 0.27 eV. The first polarisation lies at 49° from c and the last at 40° from b, 89° apart.", "Up to 8 eV, the mean ε₂, smoothed by 0.1 eV, has peaks of 5.2 at 1.3 eV, 8.1 at 3.0 eV and 8.7 at 5.7 eV.", "Light of 589 nm lies above the direct gap, so the index there is the real part of a complex one, which we haven't tested and which can change fast with the wavelength. The mean index rises by 0.0243 from 656 to 486 nm, for an Abbe number of 94.1, which doesn't count, since the crystal absorbs at or near those wavelengths.", "Sunlight (AM1.5G) offers 43.7 mA/cm² above the band gap of 1.12 eV, of which a film 500 nm thick on a mirror, with no reflection at its front, absorbs 43.3. With only the radiative loss of a perfect absorber with that gap, a film's efficiency would be 33.1%. That is as uncertain as the absorption near the edge.", "The shift exceeds the gap that it corrects, so the strength of the absorption near the edge is uncertain. Where that absorption is strong, the index is uncertain too, even at long wavelengths. In a magnet one shift for all transitions is crude, and those within an ion's own shell, which colour many such crystals, are missing. If p, d or f levels of Tl form a band edge, spin–orbit coupling mixes them, which can brighten a weak or forbidden transition, though not one that parity forbids, and can shrink the spread between polarisations.", "The remaining notes are on the crystal's structure and ground state.", "The crystal's relaxation began in space group P2_1/m with 12 atoms in the primitive cell, and didn't keep that symmetry.", "The ground state's band edges weren't searched for again with spin–orbit coupling, so its gap with that may be too wide."]}, "run_times": {"this_property": ["HSE06 single point with band energies (48 atoms, 8 k-points, bands at 3 k-points, spin-polarised): 3.2 min on 32 vCPUs (Intel Xeon).", "r²SCAN single point with independent-particle optics (48 atoms, 48 k-points, 507 bands, k·p interpolation between the k-points, spin-polarised): 10 min on 16 vCPUs (Intel Xeon).", "r²SCAN single point with independent-particle optics (48 atoms, 48 k-points, 1 k-point for the optics, 138 empty bands, spin-polarised): 14 min on 16 vCPUs (Intel Xeon).", "Together these used 8.1 vCPU-hours."]}}